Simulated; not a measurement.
{"film": "CuAl2", "face": "θ-CuAl₂(101)", "precursor": "Cu(P(CH3)3)Cp", "co_reactants": ["AlH(CH3)2"], "abbreviations": {"CpH": "cyclopentadiene, C5H6", "Cp": "cyclopentadienyl, C5H5"}, "about": "A calculated cycle of thermal atomic layer deposition (ALD), in growth on one face of the film itself, so it says nothing of nucleation on another material. Its values are calculated, and use a measurement only where they say so. The precursor and the process may never have been tried, and volatility wasn't calculated. * marks an adsorbed species, (g) a gas and (s) a solid. Formulas show which atoms are joined, and no multiple bonds.", "caveat": "In rev-vdW-DF2's tests of this slab with Cl, CO and an adatom, a finer k-mesh than the energies' moved an energy of adsorption by up to 0.03 eV (2.5%), a wider cell (where the site was the same) by 0.01 eV (1.1%), and more held layers by 0.11 eV (10.4%), where the percentages are of those energies' mean size. By rev-vdW-DF2's static energies this ending would take up more Al even at the film's Al-poor limit, so a lone fragment here binds to a face that would probably be partly covered. The film is taken to be this form of the crystal, though it may grow in another, or be amorphous.", "series": ["Thermal ALD on θ-CuAl₂(101) with AlH(CH3)2, in which the metal's precursor changes", "Thermal ALD on θ-CuAl₂(101) from Cu(P(CH3)3)Cp, in which the co-reactant changes", "Thermal ALD from Cu(P(CH3)3)Cp and AlH(CH3)2, in which the film or its face changes"], "conditions": "Cu(P(CH3)3)Cp at 10 Pa for 2 s, then AlH(CH3)2 at 100 Pa for 10 s, each followed by 5 s in vacuum. Single AlH(CH3)2 units are in equilibrium with larger molecules, which are taken to land as such units with no barrier.", "method": {"slab": "The slab was cut from the crystal at rev-vdW-DF2's lattice (a = 6.044, c = 4.870 Å), and is 6.3 Å thick, with its lowest 42% of atoms held and Al and Cu outermost. In rev-vdW-DF2 its surface energy is 20% above that of the lowest face that was tried, (001), at chemical potentials midway between those of the film's equilibria with its two neighbouring solids.", "dft": "Plane-wave PAW DFT in our DFT code. Each adsorbed fragment and each step was calculated alone on a slab about 11 to 14 Å wide. Learned potentials proposed poses and paths, and rev-vdW-DF2 gave the structures and the adsorbates' harmonic vibrations. r²SCAN+rVV10, optB88-vdW and RPBE are single points on those. optB88-vdW is close kin to rev-vdW-DF2, so their agreement shows little. RPBE has no dispersion, and can leave a molecule unbound on those structures, which acts as a false barrier to its landing, so its kinetics means little for bulky precursors.", "network": "The steps were listed by rule: the loss of each ligand, the scissions of small fragments, chosen transfers of H and of ligands, and the ways to volatile products. A step outside that list may be faster. A metal complex or silane that any of our cycles doses is taken only in the pose in which it lands, even where a step makes it on the face. Some have a form that is lower by 0.2 to about 2 eV, so such a step can be far too slow. A larger ligand breaks down only by the one or two routes that a rough search with the learned potential PET-MAD found easiest, and takes H in one order. That choice matters: for one Ru precursor, adding other cycles' carbon fragments cut the growth 7 to 600 times, and the precursor's own deposition thousands of times. The co-reactant by itself runs on all this cycle's steps, which depend on the precursor's ligands, so its own deposit, and whether growth counts as self-limited, can differ greatly between cycles on one face.", "rates": "Harmonic transition-state theory, on the adsorbates' own modes less a saddle's lowest, with those under 50 cm⁻¹ raised to that, and ideal gases with their full entropy. There's no tunnelling, and equivalent paths count once. Diffusion and a molecule's landing in its adsorbed state are assumed to have no barrier. An atom joins or leaves a solid, with no barrier, as a bare adatom. On a flat face a lone one usually lies well above the solid, so the last ligand may leave more easily at a real step or island. A metal atom can also do so with one of the face's O, as at a kink, and in a further run with one halogen. Either can give etching, which may or may not be real. Where DFT's layers of a compound film's own elements, or of Al or Zn, gather into islands, atoms also pass straight between those and the solids, which can speed etching as well as growth, though a step's values are a lone adatom's. Other atoms first have to leave theirs.", "simulation": "Our own mean-field rate equations, with 15 sites a nm² and nothing fitted to measurements, ran from the clean face for up to 100 cycles. Residues can go on building up for thousands, so even a growth that isn't marked as still changing may later fall, or stop. By-products never return, one with a metal, Si or B but no C or H leaves no faster than its vapour pressure in that functional allows (where it isn't also a reactant, and the calculated solids and 100 Pa of O2 can make it up; RPBE's is often many powers of ten above the others', and can give false etching), and the face keeps its structure. In a cycle, residues stay on top and block the face, and a solid that their chemical potentials favour is only noted. The precursor was also run by itself, on the steps that all its cycles on this face share, and once more with its metal's carbides, nitrides, oxides and phosphides free to grow and one atomic layer of the film within reach. Any carbon of its own can also become graphite, with no barrier, in a third such run, and in no other. In those three its own O, and its N except on a nitride, are crowded as its other fragments are. No other solid has a surface of its own, so the model can miss the growth of an oxide that ends a real window. The cycles ended sooner only where they repeated exactly, or were very slow to integrate. Any others are marked as still changing if their deposit varied by over 5% plus 0.005 atoms a nm² in the last 30, unless they swing. A swing's mean can depend on the time steps. The metal and each calculated compound of the film's two elements can grow, with no barrier to nucleation or to mixing, though a bare metal atom reaches a compound only through its pure solid, and one atomic layer of the earlier film can react in each cycle, or in the whole of a reactant's run by itself. Many windows rest on that depth. Bare foreign adatoms that are under 1e-20 a site name no solid, unless the face also holds islands of them, or bare carbon chains.", "crowding": "A fragment's binding weakens as in DFT's layers of it, or of one with the same two or more atoms other than H, and steeply beyond the densest, which a small cell can make too sharp for a large ligand. Any other, and NH3, is raised by the layer's spreading pressure times its van der Waals footprint, and if it's volatile by at most its binding. Any attraction in DFT's layers is left out, unless single atoms gather into islands. A gas with a calculated vapour pressure counts as volatile above 1e-4 Pa, a sharp switch that can itself start or stop the growth. Only this cycle's own layers lend their curves, so another cycle on this face may crowd the same fragment differently. A molecule that may lie on top of the layer takes almost no room, so one that evaporates slowly can pile up past a layer. A metal complex's saddle is raised as its reactants are, and any other by the mean of its two sides. There are no hydrogen bonds between unlike species, so NH3 and H2O are hindered too much. In 5678 of our rev-vdW-DF2 calculations of a fragment or a saddle in a layer of another, made after this rule was chosen, the mean rise was 0.52 eV, and 0.80 eV by this rule, whose mean error was 0.50 eV (77% of the rises' mean size). 40% of those layers were of O, CO, Cl or F, and 75% on pure metals. A full layer can jam, since a step's products need their whole size in it, which can give a false lack of growth. Growth can be very sensitive to those sizes: making one residue 7% smaller cut one cycle's a hundredfold, and giving fragments that differ only in H their own sizes, in place of one, moved some onsets by over 200 K, in several functionals alike. The model also assumes that H crowds only H, that bare metal atoms crowd only each other, that a co-reactant's own O, N, halogen, Si, B, Al or Zn species crowd only each other (but for O beside a halide or oxide precursor), and that all the rest crowd each other. In DFT's layers those groups do crowd each other. The assumption stands in for a real layer's defects and for reactions on top of it, so the groups' amounts can add up to more than a real face holds. One further run has a single group. Where a layer was calculated in two cells, and its lone fragment binds more strongly in the wider one than in the narrower, that gain is left out, as is any smaller repulsion."}, "checks_against_measurements": ["This model missed our pass mark against published processes (70% of each outcome right, and temperatures within 50 K, better than guessing their median and 75% in order). So did an earlier version, whose cases guided its changes. It ran at its own doses, on flat faces, and is fitted to no case, but wasn't built blind to any. Growth counted, self-limited or not, at any temperature that the paper tried, unless one foreign solid stayed favoured. The figures are rev-vdW-DF2's. Its new cases are too few for a pass. Of 6 processes that grew the metal, it grew it in 3, but all of those are just old cases with one more dose. In 6 that grew an oxide or a nitride, it grew no metal, but nothing else either. For 7 precursors, its temperatures of decomposition were a mean 219 K from the published ones (42% of the absolute temperature; +162 K with its sign), or 120 K (23%; +40 K) if their carbon can become graphite, against 85 K for guessing their median. Many of the published ones are only upper bounds, and one is disputed. On the old cases, which are no test of the changes, it grew the metal in 19 of the 24 that did (RPBE in 4, and rev-vdW-DF2 in 2 if every adsorbate crowds every other), and wrongly in 3 of the 11 that didn't. It was off by 78 K (16%; +58 K) in 18 lowest reported temperatures of growth, against 47 K for guessing, and by 267 K (50%; +255 K) in 8 of decomposition, or 126 K (24%; +37 K) with graphite, against 86 K. Temperatures outside 50 to 650 °C count as those ends, and without graphite 9 of the 15 precursors didn't decompose below 650 °C. Most of the processes that grew the metal burn the ligands of Ru, Rh or Ir, and none confirms the model's growth from a chloride, or of a silicide or an aluminide.", "The model also missed our pass mark on published processes for Co, Cu, Ni, Pt, W and four nitrides, with no silicide or aluminide among them. They were listed beforehand, but the model was then changed after runs on closely related cycles, and a few weren't calculated. In rev-vdW-DF2 it grew the metal in 13 of 15 that did (7 if every adsorbate crowds every other, and 4 in RPBE), though two of those were only a Cu precursor's own decomposition. The count stayed at 13 until more of nitrogen's steps were added, which made it 14, but that came after these results had been seen, so the gain is no test. It grew the metal in just 2 of 12 more that had been set aside as poorer tests. It grew a conducting nitride in 2 of 10 that did, and only from 450 °C. Of 28 that gave an oxide, another nitride or nothing, it wrongly grew the conductor in 11 (4 with that crowding), and nothing in 14. With O₂ or O₃ as the only co-reactant, all 12 processes of Co, Cu, Ni and W really gave oxides, but it gave the metal in 7. It was off by a mean 122 K (23% of the absolute temperature; +89 K with its sign) in 11 lowest reported temperatures of growth, most of all on the nitrides, against 79 K for guessing their median. In 11 temperatures of decomposition, many only bounds and none on Cu or Ni, it was off by 264 K (51%; +264 K), or 135 K (26%; +84 K) with graphite, against 66 K. Those figures count as 650 °C the 2 that didn't grow below that, and the 7 that didn't decompose (1 with graphite).", "Against the tabulated enthalpies of 26 whole reactions of 12 precursors (halides, carbonyls and RuO₄), for each molecule of precursor, the mean absolute error was 1.57 eV (47% of the mean size) in rev-vdW-DF2, 1.59 (47%) in r²SCAN+rVV10, 1.94 (57%) in optB88-vdW and 1.76 (52%) in RPBE. Every one was too far uphill in every method, so the methods' spread doesn't show this error. VASP repeated three of them in all but RPBE, and was a further 0.05 to 0.36 eV uphill (2% to 13% of the error). In rev-vdW-DF2, 93 differences between them of over 0.3 eV (5.1 on average) were 15% off, and 95% had the right sign. So rev-vdW-DF2 missed our pass mark (0.5 eV and 15%). For 3 that burn two precursors' ligands, the mean absolute error was 5.53 eV (8.9% of the mean size) in rev-vdW-DF2, 4.46 (7.1%) in r²SCAN+rVV10, 5.67 (9.1%) in optB88-vdW and 4.88 (7.8%) in RPBE. So rev-vdW-DF2 missed our pass mark (the same).", "Against 15 barriers of small molecules on Ru, Rh, Ir and NiAl, derived from measurements (three are those of functionals that match molecular beams, one of them RPBE), the mean absolute error was 0.41 eV (46% of the mean size) in rev-vdW-DF2, 0.50 (55%) in r²SCAN+rVV10, 0.35 (39%) in optB88-vdW and 0.16 (18%) in RPBE. On average rev-vdW-DF2 put the 7 from the gas 0.56 eV (77%) too low, the 5 splittings on the surface 0.29 eV (31%) too low and the 3 recombinations 0.28 eV (22%) too high. In rev-vdW-DF2, 29 differences between them of over 0.2 eV (0.87 on average) were 58% off, and 86% had the right sign. So rev-vdW-DF2 missed our pass mark (0.2 eV and 25%, with differences under 50% off and 85% right in sign). RPBE met it. Trends between faces are barely tested. No measured case had a halogen, a precursor or a large ligand, or was on Mo or a silicide.", "Against 9 binding energies of H, O and small molecules on Ru, Rh and Ir, derived from measurements, the mean absolute error was 0.33 eV (29% of the mean size) in rev-vdW-DF2, 0.49 (43%) in r²SCAN+rVV10, 0.33 (29%) in optB88-vdW and 0.29 (25%) in RPBE. In rev-vdW-DF2, all of them were too strong. RPBE's error is mostly that of NH₃ and two alkanes, which it binds too weakly or not at all. In rev-vdW-DF2, 7 differences between them of over 0.2 eV (0.61 on average) were 25% off, and 100% had the right sign. So rev-vdW-DF2 missed our pass mark (0.2 eV and 25%, with differences under 50% off and 85% right in sign). Trends between faces are barely tested. No measured case had a halogen, a precursor or a large ligand, or was on Mo or a compound."], "this_network": {"fragments": 70, "steps": {"with a saddle": 89, "with no saddle on their lowest proposed path": 2, "with an estimated top": 1}, "layers": 13}, "how_steps_are_given": "Each functional's list is the reaction energy and the barrier (electronic, in eV), and log10 of the rate constant per second at 200, 300 and 400 °C. All are for the bare face, and count from reactants that lie apart, so crowding changes them. A rate is the constant times each reactant's coverage, and a landing's is for one site at its dose's pressure. The bonds and the prefactor are rev-vdW-DF2's, and the prefactor goes with the electronic barrier at 300 °C. The lists of fastest steps rank only scissions, chosen transfers and desorption, and not additions or most other reverse steps, which may be faster.", "cycle": {"simulation": "rev-vdW-DF2's at 50 °C", "outcome": "growth; a dose converts or removes nearly all of the main solid within reach, so the amounts may depend on that assumed depth; the co-reactant by itself, from the clean face, goes on depositing its own metal", "its last cycle's balance for each Cu atom, to two figures, without traces but with side reactions, which an endless supply of gas can make huge": "Cu(P(CH3)3)Cp(g) + 2.4 [AlH(CH3)2]2(g) + 0.99 AlH(CH3)2(g) → 0.39 CuAl2(s) + 0.61 CuAl(s) + 0.37 Al(CH3)2Cp(g) + 0.21 AlH2Cp(g) + 0.22 AlCp(g) + 3.6 Al(CH3)3(g) + 0.2 CpH(g) + P(CH3)3(g) + 2.6 H2(g)", "route": "One closed route along that cycle's net flows, for one unit of CuAl. Others run beside it, so its net reaction needn't be the balance.", "net": {"reaction": "Cu(P(CH3)3)Cp(g) + 2 [AlH(CH3)2]2(g) → CuAl(s) + Al(CH3)2Cp(g) + 2 Al(CH3)3(g) + P(CH3)3(g) + 2 H2(g)", "electronic energy, and free energy at 200, 300 and 400 °C with each gas at 1 bar, in eV": {"rev-vdW-DF2": [0.2, -1.93, -2.33, -2.73], "r²SCAN+rVV10": [0.35, -1.77, -2.17, -2.58], "optB88-vdW": [0.38, -1.75, -2.15, -2.55], "RPBE": [0.19, -1.94, -2.34, -2.74]}, "agreement": "The functionals agree on the sign at 300 °C, where they differ by up to 0.19 eV, or 8% of its mean size.", "by_other_methods": {"about": "Enthalpy at 298 K, partly from measurement. The gases and the solid's free atoms are in each method, in Gaussians, with rev-vdW-DF2's vibrations. The atoms condense by their elements' measured enthalpies of sublimation (CRC Handbook, 2000), and a compound forms from its elements in rev-vdW-DF2. It has no spin–orbit coupling, whose lowering of a heavy atom would put deposition further downhill. No rate or simulation uses it. Against the tabulated enthalpies of 12 reductions of gaseous halides and oxides by H₂, the mean absolute error was 0.46 eV (20% of the mean size) in ωB97M-V, 0.55 (23%) in ωB97M(2) and 0.35 (15%) in CCSD(T). So ωB97M-V missed our pass mark (0.5 eV and 15%). On the 26 reactions by which the slabs' methods were checked, the mean absolute error was 0.72 eV (21% of the mean size) in ωB97M-V, 0.85 (25%) in ωB97M(2) and 0.32 (9.4%) in CCSD(T). On the 3 that burn ligands, the mean absolute error was 1.68 eV (2.7% of the mean size) in ωB97M-V, 1.68 (2.7%) in ωB97M(2) and 0.32 (2.1%) in CCSD(T) (on the 1 that gave a value). No scored case had Rh or Ir.", "enthalpy_at_25_°C_eV": {"CCSD(T)": 0.82, "ωB97M-V": 0.23, "ωB97M(2)": 0.82}}}, "doses": [{"dose": "Cu(P(CH3)3)Cp", "sum": "Cu(P(CH3)3)Cp(g) → Cu(Cp)* + P(CH3)3(g)", "steps": [{"step": "Cu(P(CH3)3)Cp(g) → Cu(P(CH3)3)(Cp)*", "rev-vdW-DF2": [-1.72, 0.0, 3.8, 3.7, 3.7], "r²SCAN+rVV10": [-1.92, 0.0, 3.8, 3.7, 3.7], "optB88-vdW": [-1.87, 0.0, 3.8, 3.7, 3.7], "RPBE": [-0.32, 0.0, 1.7, 1.3, 1.1]}, {"step": "Cu(P(CH3)3)(Cp)* → Cu(P(CH3)3)* + (Cp)*", "rev-vdW-DF2": [-0.94, 0.06, 11.7, 11.8, 11.9], "r²SCAN+rVV10": [-1.16, 0.03, 12.0, 12.1, 12.2], "optB88-vdW": [-0.83, 0.06, 11.7, 11.8, 11.9], "RPBE": [-0.85, 0.1, 11.3, 11.5, 11.6], "bonds_at_the_saddle": "Cu–C 2.54 Å", "log10_prefactor": 12.4}, {"step": "Cu(P(CH3)3)* → Cu* + P(CH3)3*", "rev-vdW-DF2": [0.28, 0.69, 5.2, 6.5, 7.3], "r²SCAN+rVV10": [0.28, 4.6, 6.0, 7.0], "optB88-vdW": [0.3, 0.7, 5.1, 6.4, 7.3], "RPBE": [0.29, 0.77, 4.3, 5.7, 6.7], "bonds_at_the_saddle": "Cu–P 2.63 Å", "log10_prefactor": 12.5}, {"step": "Cu* + (Cp)* → Cu(Cp)*", "rev-vdW-DF2": [-0.09, 0.17, 10.8, 11.1, 11.4], "r²SCAN+rVV10": [-0.15, 0.28, 9.7, 10.2, 10.6], "optB88-vdW": [-0.07, 0.12, 11.4, 11.6, 11.8], "RPBE": [-0.01, 0.03, 12.3, 12.4, 12.4], "bonds_at_the_saddle": "Cu–C 3.09 Å", "log10_prefactor": 12.6}, {"step": "P(CH3)3* → P(CH3)3(g)", "rev-vdW-DF2": [1.22, 1.22, 4.3, 6.4, 7.8], "r²SCAN+rVV10": [1.46, 1.46, 1.7, 4.3, 6.0], "optB88-vdW": [1.22, 1.22, 4.4, 6.4, 7.8], "RPBE": [0.47, 0.47, 12.4, 13.0, 13.1], "log10_prefactor": 17.1}]}, {"dose": "AlH(CH3)2", "sum": "Cu(Cp)* + 2 [AlH(CH3)2]2(g) → CuAl(s) + Al(CH3)2Cp(g) + 2 Al(CH3)3(g) + 2 H2(g)", "steps": [{"step": "Cu(Cp)* → Cu* + (Cp)*", "rev-vdW-DF2": [0.09, 0.26, 10.1, 10.6, 10.9], "r²SCAN+rVV10": [0.15, 0.43, 8.3, 9.1, 9.7], "optB88-vdW": [0.07, 0.19, 10.8, 11.2, 11.5], "RPBE": [0.01, 0.04, 12.4, 12.5, 12.6], "bonds_at_the_saddle": "Cu–C 3.09 Å", "log10_prefactor": 12.9}, {"step": "[AlH(CH3)2]2(g) → 2 AlH(CH3)2*", "times": "2", "rev-vdW-DF2": [-1.19, 0.0, 4.8, 4.4, 2.9], "r²SCAN+rVV10": [-1.57, 0.0, 4.9, 4.8, 4.2], "optB88-vdW": [-1.21, 0.0, 4.8, 4.5, 3.1], "RPBE": [-0.15, 0.0, 3.0, 1.3, -0.3]}, {"step": "AlH(CH3)2* → Al(CH3)2* + H*", "times": "3", "rev-vdW-DF2": [-0.11, 0.13, 12.5, 12.7, 12.9], "r²SCAN+rVV10": [-0.16, 0.11, 12.7, 12.9, 13.0], "optB88-vdW": [-0.08, 0.13, 12.4, 12.7, 12.8], "RPBE": [-0.16, 0.13, 12.5, 12.7, 12.9], "bonds_at_the_saddle": "Al–H 2.77 Å", "log10_prefactor": 13.8}, {"step": "Al(CH3)2* + (Cp)* → Al(CH3)2(Cp)*", "rev-vdW-DF2": [0.06, 0.43, 7.4, 8.2, 8.7], "r²SCAN+rVV10": [0.12, 0.46, 7.0, 7.9, 8.5], "optB88-vdW": [0.02, 0.39, 7.7, 8.5, 9.0], "RPBE": [0.13, 0.44, 7.3, 8.1, 8.6], "bonds_at_the_saddle": "Al–C 2.88 Å", "log10_prefactor": 11.9}, {"step": "Al(CH3)2(Cp)* → Al(CH3)2Cp(g)", "rev-vdW-DF2": [1.23, 1.23, 5.2, 7.4, 8.9], "r²SCAN+rVV10": [1.45, 1.45, 2.9, 5.4, 7.2], "optB88-vdW": [1.3, 1.3, 4.5, 6.8, 8.3], "RPBE": [0.04, 0.04, 13.0, 13.1, 13.1], "log10_prefactor": 18.2}, {"step": "AlH(CH3)2* → AlH(CH3)* + CH3*", "rev-vdW-DF2": [-0.05, 0.25, 9.3, 9.8, 10.1], "r²SCAN+rVV10": [-0.07, 0.17, 10.3, 10.6, 10.8], "optB88-vdW": [0.0, 0.3, 8.8, 9.4, 9.8], "RPBE": [-0.04, 0.36, 8.3, 8.9, 9.4], "bonds_at_the_saddle": "Al–C 2.48 Å", "log10_prefactor": 12.0}, {"step": "Cu* → Cu(s)", "reaction_energy_eV": {"rev-vdW-DF2": 0.0, "r²SCAN+rVV10": 0.02, "optB88-vdW": -0.02, "RPBE": 0.13}}, {"step": "Al(CH3)2* + CH3* → Al(CH3)3*, with no saddle by assumption", "times": "2", "note": "Many starts of Al(CH3)3* fell apart as they relaxed on the learned potential PET-MAD, so the simulation lets it split and rejoin with no saddle, beside any path that has one. DFT didn't test that.", "reaction_energy_eV": {"rev-vdW-DF2": 0.31, "r²SCAN+rVV10": 0.38, "optB88-vdW": 0.32, "RPBE": 0.43}}, {"step": "Al(CH3)3* → Al(CH3)3(g)", "times": "2", "rev-vdW-DF2": [0.87, 0.87, 8.7, 10.1, 11.1], "r²SCAN+rVV10": [1.08, 1.08, 6.4, 8.3, 9.5], "optB88-vdW": [0.9, 0.9, 8.4, 9.9, 10.9], "RPBE": [0.03, 0.03, 13.0, 13.1, 13.1], "log10_prefactor": 17.8}, {"step": "AlH(CH3)* + H* → AlH2(CH3)*", "rev-vdW-DF2": [0.1, 0.29, 9.6, 10.1, 10.5], "r²SCAN+rVV10": [0.26, 0.38, 8.7, 9.3, 9.8], "optB88-vdW": [0.06, 0.29, 9.6, 10.2, 10.5], "RPBE": [0.14, 0.35, 9.0, 9.6, 10.0], "bonds_at_the_saddle": "Al–H 2.51 Å", "log10_prefactor": 12.7}, {"step": "AlH2(CH3)* → AlH2* + CH3*", "rev-vdW-DF2": [0.26, 0.57, 6.6, 7.6, 8.4], "r²SCAN+rVV10": [0.16, 0.41, 8.3, 9.1, 9.6], "optB88-vdW": [0.27, 0.57, 6.6, 7.6, 8.4], "RPBE": [0.34, 0.73, 4.9, 6.3, 7.2], "bonds_at_the_saddle": "Al–C 2.57 Å", "log10_prefactor": 12.7}, {"step": "AlH2* → AlH* + H*", "rev-vdW-DF2": [-0.13, 0.32, 10.1, 10.7, 11.1], "r²SCAN+rVV10": [-0.33, 0.19, 11.5, 11.8, 12.0], "optB88-vdW": [-0.04, 0.4, 9.3, 10.0, 10.4], "RPBE": [-0.23, 0.25, 10.9, 11.3, 11.6], "bonds_at_the_saddle": "Al–H 2.24 Å", "log10_prefactor": 13.5}, {"step": "AlH* → Al* + H*", "rev-vdW-DF2": [-0.29, 0.28, 10.0, 10.5, 10.8], "r²SCAN+rVV10": [-0.44, 0.32, 9.6, 10.1, 10.5], "optB88-vdW": [-0.25, 0.29, 9.9, 10.4, 10.7], "RPBE": [-0.23, 0.38, 8.9, 9.6, 10.0], "bonds_at_the_saddle": "Al–H 2.01 Å", "log10_prefactor": 12.9}, {"step": "2 H* → H2*", "times": "2", "rev-vdW-DF2": [0.45, 1.13, 3.9, 5.4], "r²SCAN+rVV10": [0.78, 1.2, 1.1, 3.3, 4.8], "optB88-vdW": [0.41, 1.2, 1.1, 3.3, 4.9], "RPBE": [0.34, 1.17, 1.5, 3.6, 5.1], "bonds_at_the_saddle": "H–H 1.23 Å", "log10_prefactor": 13.9}, {"step": "H2* → H2(g)", "times": "2", "rev-vdW-DF2": [0.04, 0.04, 11.5, 11.4, 11.4], "r²SCAN+rVV10": [0.04, 0.04, 11.6, 11.5, 11.4], "optB88-vdW": [0.06, 0.06, 11.4, 11.3, 11.3], "RPBE": [-0.01, 0.0, 12.1, 11.9, 11.7], "log10_prefactor": 11.8}, {"step": "1/2 Cu(s) + Al* → 1/2 CuAl2(s)", "reaction_energy_eV": {"rev-vdW-DF2": -0.27, "r²SCAN+rVV10": -0.19, "optB88-vdW": -0.28, "RPBE": -0.27}}, {"step": "CuAl2(s) → CuAl(s) + Al*", "times": "1/2", "reaction_energy_eV": {"rev-vdW-DF2": 0.08, "r²SCAN+rVV10": -0.05, "optB88-vdW": 0.08, "RPBE": 0.08}}, {"step": "Cu(s) + Al* → CuAl(s)", "times": "1/2", "reaction_energy_eV": {"rev-vdW-DF2": -0.46, "r²SCAN+rVV10": -0.43, "optB88-vdW": -0.48, "RPBE": -0.46}}]}]}, "competing_reactions": {"fastest_steps_of_each_reactant_and_ligand": {"Cu(P(CH3)3)(Cp)*": [{"step": "Cu(P(CH3)3)(Cp)* → Cu(P(CH3)3)* + (Cp)*", "values": "as above"}, {"step": "Cu(P(CH3)3)(Cp)* → Cu(Cp)* + P(CH3)3*", "rev-vdW-DF2": [-0.75, 0.57, 7.0, 8.0, 8.7], "r²SCAN+rVV10": [-1.02, 0.66, 6.0, 7.2, 8.0], "optB88-vdW": [-0.61, 0.57, 7.0, 8.0, 8.8], "RPBE": [-0.57, 0.56, 7.0, 8.1, 8.8], "bonds_at_the_saddle": "Cu–P 2.92 Å", "log10_prefactor": 13.0}, {"step": "Cu(P(CH3)3)(Cp)* + H* → Cu(P(CH3)3)* + CpH*", "note": "Its top isn't a converged saddle, but is held where a learned potential's was.", "rev-vdW-DF2": [-0.58, 5.0, 6.4, 7.3], "r²SCAN+rVV10": [-0.69, 0.81, 4.4, 5.8, 6.9], "optB88-vdW": [-0.46, 0.73, 5.1, 6.5, 7.4], "RPBE": [-0.42, 0.69, 5.6, 6.9, 7.8], "log10_prefactor": 12.9}, {"step": "Cu(P(CH3)3)(Cp)* → Cu(P(CH3)3)Cp(g)", "rev-vdW-DF2": [1.72, 1.72, 0.1, 3.1, 5.2], "r²SCAN+rVV10": [1.92, 1.92, -2.0, 1.4, 3.8], "optB88-vdW": [1.87, 1.87, -1.5, 4.1], "RPBE": [0.32, 0.32, 13.0, 13.1, 13.1], "log10_prefactor": 18.3}], "AlH(CH3)2*": [{"step": "AlH(CH3)2* → Al(CH3)2* + H*", "values": "as above"}, {"step": "AlH(CH3)2* → AlH(CH3)* + CH3*", "values": "as above"}, {"step": "AlH(CH3)2* → AlH(CH3)2(g)", "rev-vdW-DF2": [1.37, 1.37, 3.1, 5.5, 7.1], "r²SCAN+rVV10": [1.66, 1.66, 0.0, 2.9, 4.9], "optB88-vdW": [1.39, 1.39, 2.9, 5.3, 6.9], "RPBE": [0.76, 0.76, 9.6, 10.8, 11.7], "log10_prefactor": 17.5}], "P(CH3)3*": [{"step": "P(CH3)3* → P(CH3)3(g)", "values": "as above"}, {"step": "P(CH3)3* → P(CH3)2* + CH3*", "rev-vdW-DF2": [-0.06, -6.0, -2.7, -0.4], "r²SCAN+rVV10": [-0.16, 1.9, -7.0, -3.6, -1.1], "optB88-vdW": [-0.1, 1.81, -6.0, -2.7, -0.4], "RPBE": [-0.01, 2.01, -8.1, -4.5, -1.9], "bonds_at_the_saddle": "P–C 2.46 Å", "log10_prefactor": 13.2}], "(Cp)*": [{"step": "(Cp)* → cyclo[CCHCHCHCH]* + H*", "rev-vdW-DF2": [0.3, 1.46, -0.9, 1.5, 3.3], "r²SCAN+rVV10": [0.29, 1.49, -1.3, 1.2, 3.0], "optB88-vdW": [0.26, 1.5, -1.4, 1.2, 3.0], "RPBE": [0.31, 1.38, -0.1, 2.2, 3.8], "bonds_at_the_saddle": "C–H 1.80 Å", "log10_prefactor": 14.4}], "CH3*": [{"step": "CH3* → CH2* + H*", "rev-vdW-DF2": [0.57, 1.35, -0.9, 1.4, 3.0], "r²SCAN+rVV10": [0.5, 1.33, -0.6, 1.6, 3.2], "optB88-vdW": [0.6, 1.42, -1.6, 0.8, 2.5], "RPBE": [0.72, 1.47, -2.1, 0.4, 2.2], "bonds_at_the_saddle": "C–H 1.92 Å", "log10_prefactor": 13.3}, {"step": "CH3* → CH3(g)", "rev-vdW-DF2": [2.19, 2.19, -6.5, -2.7, 0.0], "r²SCAN+rVV10": [2.18, 2.18, -6.4, -2.6, 0.1], "optB88-vdW": [2.18, 2.18, -6.4, -2.6, 0.0], "RPBE": [1.79, 1.79, -2.3, 0.8, 2.9], "log10_prefactor": 16.6}]}, "the_precursor_alone": {"about": "One dose and purge of the precursor on the clean face at 400 °C, in rev-vdW-DF2's simulation.", "gases_given_off_less_taken_up_per_nm2": {"Cu(P(CH3)3)Cp(g)": -23, "P(CH3)3(g)": 23, "AlCp(g)": 10, "CpH(g)": 8.5, "H2(g)": 0.024}, "left_on_each_nm2": {"Cu*": 6.5, "cyclo[CCCHCHCH]*": 4.2, "C*": 0.089}, "one_of_its_routes": "Cu(P(CH3)3)Cp(g) → Cu(s) + 2/3 CpH(g) + P(CH3)3(g) + 1/3 cyclo[CCCHCHCH]*", "steps": [{"step": "Cu(P(CH3)3)Cp(g) → Cu(P(CH3)3)(Cp)*", "values": "as above"}, {"step": "Cu(P(CH3)3)(Cp)* → Cu(P(CH3)3)* + (Cp)*", "values": "as above"}, {"step": "Cu(P(CH3)3)* → Cu* + P(CH3)3*", "values": "as above"}, {"step": "(Cp)* → cyclo[CCHCHCHCH]* + H*", "times": "1/3", "values": "as above"}, {"step": "cyclo[CCHCHCHCH]* → cyclo[CCCHCHCH]* + H*", "times": "1/3", "rev-vdW-DF2": [0.25, 1.39, 0.0, 2.3, 4.0], "r²SCAN+rVV10": [0.05, 1.38, 0.2, 2.4, 4.0], "optB88-vdW": [0.28, 1.4, -0.1, 2.2, 3.8], "RPBE": [0.34, 1.38, 0.1, 2.4, 4.0], "bonds_at_the_saddle": "C–H 1.67 Å", "log10_prefactor": 14.6}, {"step": "(Cp)* + H* → CpH*", "times": "2/3", "rev-vdW-DF2": [0.37, 0.92, 3.8, 5.4, 6.6], "r²SCAN+rVV10": [0.47, 1.13, 1.6, 3.6, 5.1], "optB88-vdW": [0.37, 0.94, 3.6, 5.3, 6.5], "RPBE": [0.43, 0.79, 5.2, 6.7, 7.7], "bonds_at_the_saddle": "C–H 1.49 Å", "log10_prefactor": 13.6}, {"step": "CpH* → CpH(g)", "times": "2/3", "rev-vdW-DF2": [0.69, 0.69, 11.2, 12.3, 13.1], "r²SCAN+rVV10": [0.94, 0.94, 8.5, 10.1, 11.2], "optB88-vdW": [0.69, 0.69, 11.2, 12.3, 13.1], "RPBE": [-0.35, 0.0, 13.0, 13.1, 13.1], "log10_prefactor": 18.4}, {"step": "P(CH3)3* → P(CH3)3(g)", "values": "as above"}, {"step": "Cu* → Cu(s)", "values": "as above"}]}, "by_thermodynamics": {"about": "Each reactant's most favourable overall reaction by itself or with the film, whatever its rate, among the calculated solids and this network's gases, by rev-vdW-DF2's free energy at 300 °C.", "Cu(P(CH3)3)Cp": {"reaction": "38/3 CuAl2(s) + Cu(P(CH3)3)Cp(g) → 8/3 Al4C3(s) + 41/3 CuAl(s) + AlP(s) + 7 H2(g)", "electronic energy, and free energy at 200, 300 and 400 °C with each gas at 1 bar, in eV": {"rev-vdW-DF2": [-4.44, -8.19, -8.65, -9.12], "r²SCAN+rVV10": [-5.61, -9.37, -9.83, -10.3], "optB88-vdW": [-6.18, -9.93, -10.39, -10.86], "RPBE": [-0.82, -4.57, -5.03, -5.5]}, "agreement": "The functionals agree on the sign at 300 °C, where they differ by up to 5.36 eV, or 63% of its mean size."}, "AlH(CH3)2": {"reaction": "5/3 CuAl2(s) + AlH(CH3)2(g) → 2/3 Al4C3(s) + 5/3 CuAl(s) + 7/2 H2(g)", "electronic energy, and free energy at 200, 300 and 400 °C with each gas at 1 bar, in eV": {"rev-vdW-DF2": [-0.55, -1.9, -2.07, -2.25], "r²SCAN+rVV10": [-0.7, -2.04, -2.22, -2.4], "optB88-vdW": [-0.76, -2.11, -2.28, -2.46], "RPBE": [0.45, -0.9, -1.07, -1.25]}, "agreement": "The functionals agree on the sign at 300 °C, where they differ by up to 1.21 eV, or 63% of its mean size."}}, "decomposition_in_the_gas": {"method": "Single points in Gaussian bases in our DFT code, on PBE0-D3(BJ) structures, for the single steps that a search with the learned potential OrbMol-v2 found likeliest. Saddles have transition-state theory's rates, and bonds that break without one a ceiling, from rejoining at every collision. The rates are for 10 Pa of the vapour in 100 Pa of N2, and are forward ones alone, so less is lost where the products rejoin. Surfaces, chains and routes of several steps aren't counted, and can be far faster. Against 5 measured rates of silanes' and aluminium alkyls' eliminations at high pressure, the rates were off by a mean factor of 18.1 in ωB97M-V, 19.8 in PBE0-D3(BJ) and 86.0 in r²SCAN-D4. As free-energy barriers, in ωB97M-V, 8 differences between them of over 0.2 eV (0.68 on average) were 29% off, and 100% had the right sign. So ωB97M-V missed our pass mark (tenfold, with differences under 50% off and 85% right in sign). No transition metal's rate was checked, nor the slowing at low pressure. These rates aren't in the simulation.", "Cu(P(CH3)3)Cp": {"fastest_at_400_°C": "Cu(P(CH3)3)Cp → CuCp + P(CH3)3", "doubts": ["Some of these results are doubtful; see the notes after them."], "log10 of a ceiling on the calculated channels' forward rate per second at 200, 300 and 400 °C": {"ωB97M-V": [-5.2, -1.2, 1.6], "PBE0-D3(BJ)": [-7.0, -2.7, 0.3], "r²SCAN-D4": [-10.7, -5.7, -2.3], "ωB97M(2)": [-9.4, -4.7, -1.4], "CCSD(T)": [-8.1, -3.6, -0.4]}, "notes_on_the_results": {"doubts": ["ωB97M-V's energy of Cu(P(CH3)3)Cp → CuCp + P(CH3)3 is 26 kJ/mol below CCSD(T)'s 240 (both electronic), so the main value is unsure."]}}, "AlH(CH3)2": {"fastest_at_400_°C": "AlH(CH3)2 → AlH(CH3) + CH3", "log10 of a ceiling on the calculated channels' forward rate per second at 200, 300 and 400 °C": {"ωB97M-V": [-20.9, -14.0, -9.5], "PBE0-D3(BJ)": [-19.9, -12.5, -7.8], "r²SCAN-D4": [-18.8, -11.5, -6.9], "ωB97M(2)": [-21.1, -13.9, -9.3], "CCSD(T)": [-20.2, -13.2, -8.7]}, "notes_on_the_results": {"doubts": ["The splitting of Al2H2(CH3)4 or Al3H3(CH3)6 isn't counted as decomposition. In ωB97M-V, under 0.1% of the formula units in 10 Pa are single AlH(CH3)2 at 100 °C, and 99.9% at 400 °C. The total lacks their reactions with each other, and the oligomers' own channels."]}}}}, "simulated_growth": {"about": "Simulated every 25 °C. Growth is the metal's atoms a nm² in the last cycle, and counts from 0.15. It's unlimited, as in chemical vapour deposition, if it's over 30 or if a dose of the precursor by itself still deposits over a quarter as much after 200 to 1,900 s of it, on the shared steps, which lack any traps or routes that this cycle's add. That deposit may then still be changing, by tenfold or more. What one reactant deposits otherwise is named at about that share, and etching is a net loss of the metal. Such rates assume an endless supply of gas. Self-limited growth needn't be saturated, since the cycle may clear the residues that stop a reactant by itself. A window is where growth is self-limited, the metal's share of the deposit is within 9 at.% of the film's, the precursor doesn't go on depositing with its residues, and no foreign solid is named. One is named only if it's favoured at the end of every dose (in unlimited growth, of the precursor's), among the elements and the incomplete set of compounds, nearly all binary, that were calculated. The face also has to hold over one atom a nm² of each of its foreign elements, even if only in whole ligands, so a solid may be favoured within a window too. Of several, the one that gains most for each of its atoms is named, though another may be more stable. Wherever growth passed those tests as self-limited, up to five cycles were also run with the precursor's dose 100 times as long, and likewise with that of any co-reactant with Al or Zn. The precursor's part of a deposit is its metal, and that co-reactant's is all the rest. Unless that part was then under 4.5 atoms a nm², or under 7.5 times the usual growth, whole runs followed with the dose 10 and 100 times as long, and one that swings gives its mean. A rise from one length to the next is steep if each usual dose's length adds over 0.15 atoms a nm², and over a quarter of the usual growth. Growth doesn't count as self-limited where that part passes 45 atoms a nm² (80 for the precursor on a metal, with a co-reactant of Si or B, or with one of Al or Zn where the precursor alone deposits under 0.15) with or after a steep rise, even if it then levels off. Where the hundredfold dose gave under 45, but over 13.5 and over 22.5 times the usual growth, a dose 1,000 times as long was run too, which counts only if its own rise is steep. All those runs start from the clean face, which a longer dose can poison sooner, so a rise can be missed. The amounts are given up to 400 °C, and not for the further runs. All four functionals put every checked deposition from a halide, a carbonyl or RuO4 too far uphill, by about half of its enthalpy's mean size, so a lack of growth, or etching, may be false even where they agree.", "doubt": "As the precursor lands, a ligand already lets go of much of its hold on the metal, so its binding includes that, and its first barriers aren't those of the whole molecule. Whether a search finds such a form is partly chance, and can make similar precursors' binding differ by over 2 eV. The precursor's carbon has no sink in the model's main runs, so any that stays shuts the face, and limits the growth by assumption. A lack of deposition by the precursor alone, or a window's upper end, is therefore no sign that it's stable. In the other limit, if its carbon can also become graphite with no barrier, which may be too easy, the precursor alone first goes on depositing at 350 °C in rev-vdW-DF2. Only bare C atoms and chains become graphite, so any other fragments can jam the face, and delay that by over 100 K. In rev-vdW-DF2 at 50 °C more of the metal goes into CuAl than into CuAl2. It counts as the film because the whole deposit is within 9 at.% of its composition. Growth counts as self-limited at 75 °C in optB88-vdW, though it's unlimited at a lower temperature. Only thresholds tell the two apart, so it may still rise in step with the dose. In rev-vdW-DF2 at 50 to 400 °C a dose converts or removes nearly all of the main solid in the one layer within reach, so with a deeper reach it might go on. Near or below the simulated amounts of Cu*, DFT's layers rebuild the face or react, so their saturation is unsure, and a real face may go on reacting.", "rev-vdW-DF2": {"outcomes": {"50 °C": "growth; a dose converts or removes nearly all of the main solid within reach, so the amounts may depend on that assumed depth; the co-reactant by itself, from the clean face, goes on depositing its own metal", "75 to 650 °C": "unlimited growth, off the film's composition, with solid C favoured; a dose converts or removes nearly all of the main solid within reach, so the amounts may depend on that assumed depth; the co-reactant by itself, from the clean face, goes on depositing its own metal"}, "°C": [100, 150, 200, 250, 300, 350, 400], "Cu in a cycle": [37, 36, 34, 40, 40, 40, 40], "Al in a cycle": [430, 6600, 63000, 380000, 1500000, 3500000, 3900000], "Cu from the precursor alone, with no sink for its carbon": [0, 0.025, 0, 0, 0, 0, 0], "Cu from the precursor alone, if its residues can form solids, and its carbon graphite, with no barrier": [0, 0.025, 0, 0, 0, 0.17, 8.0], "atoms from AlH(CH3)2 alone, in one dose after a long exposure of the clean face": [400, 6600, 63000, 380000, 1500000, 3500000, 3900000], "C left in broken ligands by its first dose": [0, 0.53, 9.9, 20, 21, 21, 21]}, "r²SCAN+rVV10": {"outcomes": {"50 °C": "the cycles deposit an excess of the co-reactant's metal, off the film's composition; a dose converts or removes nearly all of the main solid within reach, so the amounts may depend on that assumed depth; the co-reactant by itself, from the clean face, goes on depositing its own metal", "75 °C": "the cycles deposit an excess of the co-reactant's metal, off the film's composition, with solid C favoured; a dose converts or removes nearly all of the main solid within reach, so the amounts may depend on that assumed depth; the co-reactant by itself, from the clean face, goes on depositing its own metal", "100 to 600 °C": "unlimited growth, off the film's composition, with solid C favoured; a dose converts or removes nearly all of the main solid within reach, so the amounts may depend on that assumed depth; the co-reactant by itself, from the clean face, goes on depositing its own metal", "625 to 650 °C": "the cycles deposit an excess of the co-reactant's metal, off the film's composition, with solid C favoured; a dose converts or removes nearly all of the main solid within reach, so the amounts may depend on that assumed depth; the co-reactant by itself, from the clean face, goes on depositing its own metal"}, "°C": [100, 150, 200, 250, 300, 350, 400], "Cu in a cycle": [32, 33, 35, 42, 40, 37, 37], "Al in a cycle": [2500, 26000, 140000, 450000, 1100000, 2200000, 3300000], "Cu from the precursor alone, with no sink for its carbon": [0, 0.025, 0, 0, 0, 0, 0], "Cu from the precursor alone, if its residues can form solids, and its carbon graphite, with no barrier": [0, 0.025, 0, 0, 0, 0, 0.54], "atoms from AlH(CH3)2 alone, in one dose after a long exposure of the clean face": [2500, 26000, 140000, 450000, 1100000, 2200000, 3300000], "C left in broken ligands by its first dose": [0, 0.21, 6.7, 21, 21, 21, 21]}, "optB88-vdW": {"outcomes": {"50 °C": "unlimited growth, off the film's composition; a dose converts or removes nearly all of the main solid within reach, so the amounts may depend on that assumed depth", "75 °C": "self-limited growth, off the film's composition; a dose converts or removes nearly all of the main solid within reach, so the amounts may depend on that assumed depth", "100 °C": "unlimited growth, with solid C favoured; a dose converts or removes nearly all of the main solid within reach, so the amounts may depend on that assumed depth; the co-reactant by itself, from the clean face, goes on depositing its own metal", "125 to 650 °C": "unlimited growth, off the film's composition, with solid C favoured; a dose converts or removes nearly all of the main solid within reach, so the amounts may depend on that assumed depth; the co-reactant by itself, from the clean face, goes on depositing its own metal"}, "°C": [100, 150, 200, 250, 300, 350, 400], "Cu in a cycle": [36, 35, 33, 39, 40, 40, 40], "Al in a cycle": [66, 450, 5200, 43000, 260000, 900000, 1800000], "Cu from the precursor alone, with no sink for its carbon": [0, 0.029, 0, 0, 0, 0, 0], "Cu from the precursor alone, if its residues can form solids, and its carbon graphite, with no barrier": [0, 0.029, 0, 0, 0.019, 0.89, 16], "atoms from AlH(CH3)2 alone, in one dose after a long exposure of the clean face": [19, 420, 5200, 43000, 260000, 900000, 1800000], "atoms a nm² in a cycle with longer doses of AlH(CH3)2": {"75 °C": {"times as long": [1, 10, 100], "Cu": [29, 35, 38], "Al": [29, 74, 300]}}, "C left in broken ligands by its first dose": [0, 0.12, 4.8, 18, 21, 21, 21]}, "RPBE": {"outcomes": {"50 °C": "self-limited growth, off the film's composition", "75 °C": "self-limited growth, off the film's composition; a dose converts or removes nearly all of the main solid within reach, so the amounts may depend on that assumed depth", "100 °C": "growth, off the film's composition, with solid C favoured; a dose converts or removes nearly all of the main solid within reach, so the amounts may depend on that assumed depth; the deposit rises steeply with a longer dose of AlH(CH3)2, to several layers", "125 to 150 °C": "growth, with solid C favoured; a dose converts or removes nearly all of the main solid within reach, so the amounts may depend on that assumed depth; the co-reactant by itself, from the clean face, goes on depositing its own metal", "175 °C": "the cycles deposit an excess of the co-reactant's metal, off the film's composition, with solid C favoured; a dose converts or removes nearly all of the main solid within reach, so the amounts may depend on that assumed depth; the co-reactant by itself, from the clean face, goes on depositing its own metal", "200 to 650 °C": "the cycles deposit an excess of the co-reactant's metal, off the film's composition; a dose converts or removes nearly all of the main solid within reach, so the amounts may depend on that assumed depth; the co-reactant by itself, from the clean face, goes on depositing its own metal"}, "°C": [100, 150, 200, 250, 300, 350, 400], "Cu in a cycle": [11, 21, 25, 20, 15, 12, 10], "Al in a cycle": [11, 57, 490, 2600, 4500, 6000, 7700], "Cu from the precursor alone, with no sink for its carbon": [0.0072, 0.022, 0, 0.0054, 0.017, 0.03, 0], "Cu from the precursor alone, if its residues can form solids, and its carbon graphite, with no barrier": [0.0072, 0.022, 0, 0.0054, 0.018, 0.072, 0.45], "atoms from AlH(CH3)2 alone, in one dose after a long exposure of the clean face": [2.2, 46, 490, 2600, 4500, 6000, 7700], "atoms a nm² in a cycle with longer doses of AlH(CH3)2": {"75 °C": {"times as long": [1, 10, 100], "Cu": [7.0, 15, 22], "Al": [4.2, 15, 55]}, "100 °C": {"times as long": [1, 10, 100], "Cu": [11, 20, 26], "Al": [11, 39, 230]}}, "C left in broken ligands by its first dose": [0.014, 0.86, 3.9, 3.6, 3.1, 2.7]}, "rev-vdW-DF2, if every adsorbate crowds every other": {"50 °C": "self-limited growth, off the film's composition; a dose converts or removes nearly all of the main solid within reach, so the amounts may depend on that assumed depth", "75 °C": "growth; a dose converts or removes nearly all of the main solid within reach, so the amounts may depend on that assumed depth; the co-reactant by itself, from the clean face, goes on depositing its own metal", "100 to 125 °C": "the cycles deposit an excess of the co-reactant's metal, off the film's composition; a dose converts or removes nearly all of the main solid within reach, so the amounts may depend on that assumed depth; the co-reactant by itself, from the clean face, goes on depositing its own metal", "150 to 650 °C": "unlimited growth, off the film's composition, with solid C favoured; a dose converts or removes nearly all of the main solid within reach, so the amounts may depend on that assumed depth; the co-reactant by itself, from the clean face, goes on depositing its own metal"}}, "one_simulated_cycle": {"about": "Cycle 100 of rev-vdW-DF2's simulation at 50 °C, on each nm². Only the largest amounts are given.", "doses": [{"dose": "Cu(P(CH3)3)Cp", "gases_given_off_less_taken_up": {"P(CH3)3(g)": 26, "Cu(P(CH3)3)Cp(g)": -26, "AlCp(g)": 5.7, "AlH2Cp(g)": 5.4, "CpH(g)": 4.3, "Al(CH3)2Cp(g)": 3.3, "[AlH(CH3)2]2(g)": 0.53}, "left_after_its_purge": {"Cu*": 6.5, "Al(Cp)*": 3.3, "Cu(Cp)*": 2.9, "(Cp)*": 1.3}, "change_in_solids": {"Cu3Al(s)": 6.4, "CuAl(s)": -3.8, "Cu(s)": 3.8, "CuAl2(s)": -2.4, "Cu9Al4(s)": 0.021}}, {"dose": "AlH(CH3)2", "gases_given_off_less_taken_up": {"Al(CH3)3(g)": 96, "H2(g)": 68, "[AlH(CH3)2]2(g)": -64, "AlH(CH3)2(g)": -26, "Al(CH3)2Cp(g)": 6.5, "CpH(g)": 0.96, "[AlH(CH3)2]3(g)": -0.3}, "left_after_its_purge": {"Al*": 9.7, "AlH2(CH3)*": 5.2, "H*": 4.5, "CH3*": 2.2, "AlH(CH3)*": 1.5, "Al(CH3)*": 0.46}, "change_in_solids": {"CuAl(s)": 20, "CuAl2(s)": 13, "Cu3Al(s)": -6.4, "Cu(s)": -3.8, "Cu2Al3(s)": 0.061}}]}, "simulated_window_up_to_400_°C": {"rev-vdW-DF2": "none", "r²SCAN+rVV10": "none", "optB88-vdW": "none", "RPBE": "none", "agreement": "No functional has one.", "rev-vdW-DF2, if every adsorbate crowds every other": "none", "solids_within_a_cycle": "At 50 °C rev-vdW-DF2 favours solid C after Cu(P(CH3)3)Cp, by 0.19 eV an atom; and Al4C3 after AlH(CH3)2, by 0.10 eV an atom. The model keeps such atoms on top, for another dose to remove, so a real film may be less pure, or that solid.", "self-limited growth, without the window's other conditions": {"rev-vdW-DF2": "none", "r²SCAN+rVV10": "none", "optB88-vdW": "75 °C", "RPBE": "50 to 75 °C"}}}